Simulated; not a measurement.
{"title": "A matched pair for the selective deposition of Ru: Ru(EtCp)₂, with hexyne as the inhibitor, on Ru(0001) and on HfO₂", "precursor": "Ru(EtCp)₂ [bis(ethylcyclopentadienyl)ruthenium]", "inhibitor": "hexyne [3-hexyne]", "co-reactant": "H₂ [hydrogen]", "series": ["Selective deposition: each precursor, after hexyne [3-hexyne], on two surfaces. The first is bare Ru(0001), and the second is amorphous HfO₂ with 6.7 OH per nm²", "Selective deposition: Ru(EtCp)₂ [bis(ethylcyclopentadienyl)ruthenium], after each inhibitor, on two surfaces. The first is bare Ru(0001), and the second is amorphous HfO₂ with 6.7 OH per nm²", "Selective deposition: Ru(EtCp)₂ [bis(ethylcyclopentadienyl)ruthenium], after hexyne [3-hexyne], on two surfaces. The first is bare Ru(0001), and the second is each member in turn"], "method": "Plane-wave PAW DFT, on periodic slabs. Learned potentials quenched any glass and proposed the poses and paths, and r²SCAN+rVV10 refined the lowest, so it gives the structures, bond lengths and charges. The other functionals' energies are single points on those structures, with hybrids only where the slab has a gap. A lower pose or path may exist, and only a few sorts of first reaction were searched. On a layer those were up to three sorts at what is left of the surface, and one attack on the inhibitor.", "known_errors": "Such calculations failed our test of whether they predict a measured selectivity. A kinetic rule, which we fixed beforehand, turned their energies into a call of growth on one surface, on the other, or with no selectivity. It was right for 22 of 50 published cases (44%), where always saying “no selectivity” is right for 25. Of the 25 selective cases it got 6 and had 3 backwards, and it called 9 of the other 25 selective. Where all the functionals agreed it was right for 19 of 38. On 24 further cases it got 11, as does that same guess. This tests the slabs, the energies and that rule together, and says nothing of any one energy's accuracy. The simpler comparisons of rates that are given here weren't tested themselves, and neither they nor the methods' agreement should be read as a forecast of whether or where a film grows. Each surface is one small, ideal patch, which is taken to stay as it is. A rate is that of the most reactive site that was found, however scarce, so a face with few such sites can seem as reactive as one with many. Steps, grain boundaries, dirt, later reactions, the precursor's decomposition in the gas and the growth of nuclei are left out, so a ratio of first steps' rates isn't a film's selectivity. This method's transition states missed our check against measurements: r²SCAN+rVV10 put 18 of 19, mostly of small molecules on silicon and metals, lower against the gas than experiments do, and was off by 0.38 eV on average (76% of their mean size, or 3.7 decades in a rate at 250 °C), and rev-vdW-DF2 by 0.30 eV (59%). A second check judged r²SCAN+rVV10's mean errors by pass marks that we fixed beforehand. Its measurements are mostly of small molecules, and its desorptions mostly of weakly bound ones, near 200 K. The 55 free-energy barriers to desorption from metals were 22% off, mostly too high, which passes, but is no better than guessing one value for all (rev-vdW-DF2 was 30% off, mostly too low, and misses). Without Au and Ag r²SCAN+rVV10's error is 32%, which would miss. The 31 on bare oxides and graphite were 18% off, which passes (rev-vdW-DF2 was 29% off, and misses). The 20 prefactors of desorption were 1.5 decades off, mostly too high, which only just passes, but is no better than guessing one value for all. The 16 free-energy barriers to a first reaction on metals were 26% off, mostly too low, which misses (rev-vdW-DF2 was 26% off, mostly too low, and misses). The 14 free-energy barriers to a layer's decomposition on metals were 51% off, mostly too high, which misses, and is no better than guessing one value for all (rev-vdW-DF2 was 50% off, and misses). The worst was four times too high, in a perfect layer that left its fragments no free site, and 3 more layers gave no value. The 10 chances that a precursor reacts at a collision were 4.2 decades off, too high in 8, which misses, and is no better than guessing one value for all (rev-vdW-DF2 was 4.0 decades off, too high in 8, and misses). About half of those references are our estimates from the dose that saturates a face, whereas the calculation is for its best site. The 12 chances that H₂ or CH₄ reacts at a collision with a metal were 1.6 decades off, too high in 12, which passes (rev-vdW-DF2 was 1.0 decades off, too high in 10, and passes). The 43 full layers' densities were 27% off, which misses. On metals the outcome was right for 42 of 43 molecules that react on heating, and 18 of 27 that leave whole, which misses. Another 5 of its slowest cases hadn't ended. No rate was checked for a precursor of Mo, Ru or Hf, on a native oxide, or for any precursor on a layer.", "definitions": "Energies are electronic ones, in eV, with no zero-point term. A binding energy, a top and a reaction energy count from the surface and the molecule apart, and are negative where they lie lower. A reaction's top is its highest saddle, or what stands in for one, and its products may lie higher still. Its barrier is that top above the whole molecule's bound state, as it's given. No barrier was searched between that state and the gas or a path's start, so the desorption barrier is taken as the binding's size. A reaction's values are those of the site where its path was followed, and its product may lie lower at another. A table of the fastest reaction's rates takes each method's own fastest at each temperature. But on a layer each reaction's way in from the gas was followed too, and gives the top where it's the harder step. A layer's loss counts from the intact layer, with any co-reactant apart. It's that of one of the better-held molecules, so a weaker one may go sooner, and the last ones later. A method that has no value for it is given r²SCAN+rVV10's in the fates. Those and the uptakes are a freshly dosed layer's, before any co-reactant. A star marks what is bound to the surface, and ·H a molecule or ligand that has taken up a hydrogen.", "rates": {"about": "Rates are by transition-state theory, from each named method's energies on r²SCAN+rVV10's structures, with a value for each temperature. The spread is the range of the methods' logarithms. rev-vdW-DF2 and optB88-vdW are close kin, so their agreement shows little. Gases are ideal, with their translation, rigid rotation, symmetry number and spin. Calculated vibrations are r²SCAN+rVV10's harmonic ones, of the whole molecule and of the surface's light atoms that it engages. A small imaginary one counts as real, and any under 50 cm⁻¹ is raised to that. Estimated vibrations come from a rule of ours, which turns a gas's rigid motions into soft vibrations and is fitted to calculated ones, so their prefactors are only typical ones. On 919 calculated states, most of them outside that fit, it misses the free energy's thermal part by 12% on average (about 13-fold in a rate at 280 °C), and by far more with bulky ligands, so it's shifted to match a like calculated state where there is one. For a bulky precursor that is bonded or reacting on an insulator's layer, that shift instead comes from fits of ours to how tightly its structure is held, made on about 4,000 calculated states. With each face left out in turn, they miss those states' thermal part by 5% on average (about threefold in a rate at 250 °C). They're less sure in the most crowded states, and at a top that is no saddle. On a conductor's layer the same fits are used, and are less sure, since they were made on insulators. They're corrected there by half of their mean miss on the clean face, for that precursor or else for others. Every site is taken to cover 0.2 nm², to match the calculated one, to ignore its neighbours and to trap each molecule that strikes it while it's empty. Desorption follows from that by detailed balance. “At once” marks a constant over kT/h, about 10¹³ s⁻¹, where this theory fails and no spread is given. A reaction's rate is how fast an unreacted site is converted for good, if that were its only reaction. A product can fall back until its by-product leaves, or until a further step uses it up, which is assumed to take a second. Only the time that a site spends unreacted is counted, so a rate can exceed that step's. A layer's group that leaves as a molecule counts as lost only once it's in the gas. An H atom that splits off an arriving molecule on a metal is assumed not to return. The rate includes the wait for a molecule, so it can't exceed the collisions, and methods that all reach that limit may still differ on the barrier. Tunnelling, other conformers and a weakly bound molecule's free gliding are left out, so the spread isn't the whole error. These are single steps on an ideal face, and not rates of growth.", "celsius": [150, 250, 350], "pressures_Pa": {"precursor": 10, "inhibitor": 100, "co-reactant": 100}}, "surfaces": {"Ru(0001)": {"is": "bare Ru(0001)", "work_function_eV": {"r²SCAN+rVV10": 5.15}}, "HfO₂": {"is": "amorphous HfO₂ with 6.7 OH per nm²", "note": "This is one patch of 1.2 nm² of one glass, whose sites differ from each other and from other patches'.", "slab's_band_edges_from_the_vacuum_eV": {"r²SCAN+rVV10": {"highest_filled": -5.69, "lowest_empty": -1.4}, "HSE06-D3(BJ)": {"highest_filled": -6.39, "lowest_empty": -1.07}}}}, "precursor_on_the_clean_surfaces": {"Ru(0001)": {"cell": "1.01 nm², 64 atoms before the gas, 3×3 k-points and 510 eV", "doubts": ["Some of these results are doubtful; see the notes after them."], "whole_molecule": {"held_by": "3 bonds between its Ru and the face's Ru and 5 bonds between its C and the face's Ru", "shortest_distances_Å": {"its Ru to the face's Ru": 2.56, "its C to the face's Ru": 2.14}, "its_most_stretched_bond": "Ru–C, by 114%", "bader_charge_of_the_bound_molecule_e": -0.38, "binding_energy_eV": {"r²SCAN+rVV10": -3.15, "rev-vdW-DF2": -2.7, "optB88-vdW": -2.62, "spread": "0.53 eV (17%)"}, "vibrations": "calculated", "desorption": {"log10_prefactor_per_second_at_250_C": 18.1, "log10_rate_constant_per_second": {"r²SCAN+rVV10": [-20.3, -13.0, -8.0], "rev-vdW-DF2": [-15.0, -8.6, -4.3], "optB88-vdW": [-14.0, -7.9, -3.7], "spread": [6.3, 5.1, 4.3]}}}, "fastest_reaction_by_r²SCAN+rVV10_at_250_C": {"equation": "Ru(EtCp)₂ → C₁₄H₁₇Ru* + H*, by C–H scission", "doubts": ["Its top is the highest structure on the lowest way through all that DFT's search calculated, and may be no true saddle.", "Some of these results are doubtful; see the notes after them."], "sort": "scission of one of its C–H bonds", "lengths_at_its_top_Å": {"C–H, parting": 1.44}, "bader_charge_of_the_gas's_atoms_at_its_end_e": -0.59, "barrier_eV": {"r²SCAN+rVV10": 0.21, "rev-vdW-DF2": 0.18, "optB88-vdW": 0.22, "spread": "0.04 eV (19%)"}, "reaction_energy_eV": {"r²SCAN+rVV10": -3.94, "rev-vdW-DF2": -3.44, "optB88-vdW": -3.31, "spread": "0.63 eV (16%)"}, "vibrations": "calculated", "log10_prefactor_per_second_at_250_C": 13.0, "notes_on_the_results": {"doubts": ["An approximate top stands in for its transition state, so its rate is rough.", "On its path the molecule comes near its periodic image, so the values include that contact."]}}, "log10_rate_of_the_fastest_reaction_per_site_per_second": {"r²SCAN+rVV10": [4.2, 4.1, 4.1], "rev-vdW-DF2": [4.2, 4.1, 4.1], "optB88-vdW": [4.2, 4.1, 4.1], "spread": [0.0, 0.0, 0.0]}, "other_reactions": [{"equation": "Ru(EtCp)₂ → Ru(EtCp)* + EtCp*", "no_result": "DFT followed it, but its top, its product or its rate was unsound, so its values are left out. As calculated it wasn't clearly faster than those that are given, though it might be."}], "notes_on_the_results": {"doubts": ["The bound molecule comes within 2.3 Å of its periodic image, so its energy includes that contact.", "The bound molecule has a bond far longer than in the gas (Ru–C, by 114%), so it's only loosely called whole. Its binding, and the barriers that count from it, are those of a molecule that has already opened or partly come apart."]}}, "HfO₂": {"cell": "1.19 nm², 105 atoms before the gas, 1×1 k-points and 540 eV", "doubts": ["Some of these results are doubtful; see the notes after them."], "whole_molecule": {"held_by": "no bond or hydrogen bond, going by distances", "shortest_distances_Å": {"its H to the face's Hf": 2.99}, "bader_charge_of_the_bound_molecule_e": 0.01, "binding_energy_eV": {"r²SCAN+rVV10": -1.4, "rev-vdW-DF2": -1.16, "optB88-vdW": -1.54, "HSE06-D3(BJ)": -1.65, "ωB97M-V": -1.52, "spread": "0.49 eV (35%)"}, "vibrations": "calculated", "desorption": {"log10_prefactor_per_second_at_250_C": 17.6, "log10_rate_constant_per_second": {"r²SCAN+rVV10": [2.2, 5.2, 7.2], "rev-vdW-DF2": [5.0, 7.5, 9.1], "optB88-vdW": [0.5, 3.8, 6.0], "HSE06-D3(BJ)": [-0.7, 2.8, 5.2], "ωB97M-V": [0.8, 4.0, 6.2], "spread": [5.7, 4.7, 3.9]}}}, "fastest_reaction_by_r²SCAN+rVV10_at_250_C": {"equation": "O–H* + Ru(EtCp)₂ → O–Ru(EtCp)* + EtCpH", "sort": "exchange of its EtCp with the face's O–H", "lengths_at_its_top_Å": {"O–H, parting": 1.8, "H–C, forming": 1.14, "Ru–O, forming": 2.99}, "barrier_eV": {"r²SCAN+rVV10": 2.07, "rev-vdW-DF2": 1.98, "optB88-vdW": 1.95, "HSE06-D3(BJ)": 2.37, "ωB97M-V": 2.43, "spread": "0.48 eV (23%)"}, "reaction_energy_with_the_by_product_in_the_gas_eV": {"r²SCAN+rVV10": 1.28, "rev-vdW-DF2": 1.4, "optB88-vdW": 1.08, "HSE06-D3(BJ)": 1.24, "ωB97M-V": 1.3, "spread": "0.32 eV (25%)"}, "desorption_barrier_of_the_by_product_eV": {"r²SCAN+rVV10": 1.38, "rev-vdW-DF2": 1.33, "optB88-vdW": 1.45, "HSE06-D3(BJ)": 1.23, "ωB97M-V": 1.15, "spread": "0.30 eV (22%)"}, "vibrations": "calculated", "log10_prefactor_per_second_at_250_C": 11.8}, "log10_rate_of_the_fastest_reaction_per_site_per_second": {"r²SCAN+rVV10": [-13.1, -8.9, -7.6], "rev-vdW-DF2": [-12.7, -10.2, -8.8], "optB88-vdW": [-12.5, -7.1, -5.5], "HSE06-D3(BJ)": [-16.0, -10.6, -8.0], "ωB97M-V": [-16.5, -11.3, -9.5], "spread": [4.0, 4.2, 4.0]}, "other_reactions": [{"equation": "Ru(EtCp)₂ → Ru(EtCp)* + EtCp*", "doubts": ["Some of these results are doubtful; see the notes after them."], "r²SCAN+rVV10": {"reaction_energy_eV": 1.53}, "notes_on_the_results": {"doubts": ["At 250 °C its product mostly falls back.", "Its saddle is very loose, or another motion's."]}}], "notes_on_the_results": {"doubts": ["The bound molecule comes within 2.5 Å of its periodic image, so its energy includes that contact."]}}}, "inhibitor_on_the_clean_surfaces": {"Ru(0001)": {"cell": "1.01 nm², 64 atoms before the gas, 3×3 k-points and 510 eV", "whole_molecule": {"held_by": "6 bonds between its C and the face's Ru", "shortest_distances_Å": {"its C to the face's Ru": 2.1}, "its_most_stretched_bond": "C–C, by 18%", "bader_charge_of_the_bound_molecule_e": -0.62, "binding_energy_eV": {"r²SCAN+rVV10": -3.57, "rev-vdW-DF2": -3.21, "optB88-vdW": -3.04, "spread": "0.53 eV (15%)"}, "vibrations": "calculated", "desorption": {"log10_prefactor_per_second_at_250_C": 18.8, "log10_rate_constant_per_second": {"r²SCAN+rVV10": [-23.7, -15.5, -10.0], "rev-vdW-DF2": [-19.3, -12.0, -7.1], "optB88-vdW": [-17.3, -10.4, -5.7], "spread": [6.4, 5.1, 4.3]}}}, "fastest_reaction_by_r²SCAN+rVV10_at_250_C": {"equation": "hexyne → C₆H₉* + H*, by C–H scission", "doubts": ["Some of these results are doubtful; see the notes after them."], "sort": "scission of one of its C–H bonds", "lengths_at_its_top_Å": {"C–H, parting": 1.59}, "bader_charge_of_the_gas's_atoms_at_its_end_e": -0.98, "barrier_eV": {"r²SCAN+rVV10": 0.36, "rev-vdW-DF2": 0.35, "optB88-vdW": 0.42, "spread": "0.07 eV (19%)"}, "top_eV": {"r²SCAN+rVV10": -3.21, "rev-vdW-DF2": -2.86, "optB88-vdW": -2.62, "spread": "0.59 eV (18%)"}, "reaction_energy_eV": {"r²SCAN+rVV10": -3.83, "rev-vdW-DF2": -3.44, "optB88-vdW": -3.21, "spread": "0.62 eV (16%)"}, "vibrations": "calculated", "log10_prefactor_per_second_at_250_C": 13.2, "notes_on_the_results": {"doubts": ["By r²SCAN+rVV10 at 250 °C its H could return within a second, so its rate holds only if that H is carried off.", "Its reaction energy is that of a lower form of the product, to which no way was calculated."]}}, "log10_rate_of_the_fastest_reaction_per_site_per_second": {"r²SCAN+rVV10": [5.5, 5.4, 5.4], "rev-vdW-DF2": [5.5, 5.4, 5.4], "optB88-vdW": [5.5, 5.4, 5.4], "spread": [0.0, 0.0, 0.0]}}, "HfO₂": {"cell": "1.19 nm², 105 atoms before the gas, 1×1 k-points and 540 eV", "whole_molecule": {"held_by": "no bond or hydrogen bond, going by distances", "shortest_distances_Å": {"its C to the face's Hf": 2.91}, "bader_charge_of_the_bound_molecule_e": 0.02, "binding_energy_eV": {"r²SCAN+rVV10": -0.95, "rev-vdW-DF2": -0.77, "optB88-vdW": -1.01, "HSE06-D3(BJ)": -1.05, "ωB97M-V": -1.04, "spread": "0.28 eV (29%)"}, "vibrations": "calculated", "desorption": {"log10_prefactor_per_second_at_250_C": 17.0, "log10_rate_constant_per_second": {"r²SCAN+rVV10": [6.9, 8.8, 10.1], "rev-vdW-DF2": [9.0, 10.6, 11.6], "optB88-vdW": [6.2, 8.3, 9.6], "HSE06-D3(BJ)": [5.7, 7.9, 9.3], "ωB97M-V": [5.9, 8.0, 9.4], "spread": [3.3, 2.7, 2.3]}}}, "fastest_reaction_by_r²SCAN+rVV10_at_250_C": {"equation": "O–H* + hexyne → O–(hexyne·H)*", "doubts": ["Some of these results are doubtful; see the notes after them."], "sort": "addition of the face's O–H across its C≡C bond", "lengths_at_its_top_Å": {"O–H, parting": 0.99, "O–H, forming": 1.73, "O–C, forming": 2.08}, "bader_charge_of_the_gas's_atoms_at_its_end_e": 0.55, "barrier_eV": {"r²SCAN+rVV10": 1.72, "rev-vdW-DF2": 1.65, "optB88-vdW": 1.7, "HSE06-D3(BJ)": 1.89, "ωB97M-V": 1.97, "spread": "0.32 eV (19%)"}, "top_eV": {"r²SCAN+rVV10": 0.77, "rev-vdW-DF2": 0.88, "optB88-vdW": 0.69, "HSE06-D3(BJ)": 0.84, "ωB97M-V": 0.93, "spread": "0.24 eV (31%)"}, "reaction_energy_eV": {"r²SCAN+rVV10": -1.93, "rev-vdW-DF2": -1.78, "optB88-vdW": -1.92, "HSE06-D3(BJ)": -2.05, "ωB97M-V": -1.83, "spread": "0.27 eV (14%)"}, "vibrations": "calculated", "log10_prefactor_per_second_at_250_C": 10.8, "notes_on_the_results": {"doubts": ["Its top is that of an earlier step, on the one way that DFT traced back from its path's start, and another way might be lower."]}}, "log10_rate_of_the_fastest_reaction_per_site_per_second": {"r²SCAN+rVV10": [-10.8, -8.9, -7.6], "rev-vdW-DF2": [-12.0, -9.9, -8.5], "optB88-vdW": [-9.8, -8.1, -6.9], "HSE06-D3(BJ)": [-11.8, -9.6, -8.2], "ωB97M-V": [-12.8, -10.4, -8.9], "spread": [3.0, 2.3, 2.0]}}}, "inhibitor_layers": {"Ru(0001)": {"form": "a layer of C₆H₉ from hexyne, held by C–Ru bonds (hexyne → C₆H₉* + ½ H₂)", "molecules_in_the_cell": 5, "molecules_per_nm2": 3.2, "height_Å": 4.8, "bonds_to_the_face": {"C–Ru": {"for_each_molecule": 6.4, "mean_Å": 2.18}}, "share_of_the_face_hidden_from_above": 0.94, "widest_opening_from_above_Å": 0.9, "widest_opening_with_one_missing_Å": 1.8, "energy_of_adding_the_first_eV": {"r²SCAN+rVV10": -3.16, "rev-vdW-DF2": -2.88, "optB88-vdW": -2.71, "spread": "0.45 eV (14%)"}, "loss_by_H₂": {"equation": "C₆H₉* + H₂ → hexyne + H*", "doubts": ["Some of these results are doubtful; see the notes after them."], "note": "Its top isn't given, as no sound one was located.", "reaction_energy_with_the_by_product_in_the_gas_eV": {"r²SCAN+rVV10": 1.73, "rev-vdW-DF2": 1.53, "optB88-vdW": 1.47, "spread": "0.26 eV (15%)"}, "vibrations": "calculated", "log10_rate_per_molecule_per_second": {"r²SCAN+rVV10": [-13.5, -7.6, -4.6], "rev-vdW-DF2": [-9.5, -5.5, -3.0], "optB88-vdW": [-8.5, -4.9, -2.5], "spread": [5.0, 2.7, 2.1]}, "notes_on_the_results": {"doubts": ["One of its bonds parts where no saddle was located, so its saddle is that of another stage.", "The layer is crowded, in that its weakest molecule gains 1.7 eV less than a lone one in r²SCAN+rVV10. Any one molecule's loss can relieve that, so a fast loss may only thin the layer."]}}}, "HfO₂": {"no_layer": "No layer was built, since by r²SCAN+rVV10 the whole molecule leaves within a second even at 100 °C, and no reaction that was found would leave a lasting product within an hour at 1 kPa and up to 400 °C."}}, "precursor_on_a_full_layer": {"Ru(0001)": {"cell": "1.57 nm², with 175 atoms in the slab and its layer, 2×2 k-points and a cutoff of 510 eV", "not_searched": ["No attack on the inhibitor was searched, since none of the usual sorts suits it and this precursor.", "The clean face's reaction Ru(EtCp)₂ → Ru(EtCp)* + EtCp* wasn't searched here."], "whole_molecule": {"held_by": "no bond or hydrogen bond, going by distances", "shortest_distances_Å": {"its H to an inhibitor's H": 2.15}, "height_of_its_Ru_above_the_undisturbed_layer's_highest_heavy_atom_Å": 2.7, "bader_charge_of_the_bound_molecule_e": 0.01, "binding_energy_eV": {"r²SCAN+rVV10": -0.77, "rev-vdW-DF2": -0.66, "optB88-vdW": -0.92, "spread": "0.26 eV (34%)"}, "vibrations": "estimated", "desorption": {"log10_prefactor_per_second_at_250_C": 18.2, "log10_rate_constant_per_second": {"r²SCAN+rVV10": [10.4, 11.9, 12.9], "rev-vdW-DF2": [11.7, 12.9, "at once"], "optB88-vdW": [8.6, 10.4, 11.7], "spread": [3.1, 2.5, null]}}}, "fastest_reaction_by_r²SCAN+rVV10_at_250_C": {"equation": "Ru(EtCp)₂ → C₁₄H₁₇Ru* + H*, by C–H scission", "doubts": ["Some of these results are doubtful; see the notes after them."], "sort": "scission of one of its C–H bonds", "lengths_at_its_top_Å": {"C–H, parting": 1.52}, "barrier_eV": {"r²SCAN+rVV10": 1.98, "rev-vdW-DF2": 2.14, "optB88-vdW": 2.18, "spread": "0.20 eV (10%)"}, "top_eV": {"r²SCAN+rVV10": 1.21, "rev-vdW-DF2": 1.48, "optB88-vdW": 1.26, "spread": "0.27 eV (22%)"}, "reaction_energy_eV": {"r²SCAN+rVV10": 0.69, "rev-vdW-DF2": 1.02, "optB88-vdW": 0.8, "spread": "0.33 eV (48%)"}, "vibrations": "estimated", "log10_prefactor_per_second_at_250_C": 12.6, "notes_on_the_results": {"doubts": ["By r²SCAN+rVV10 at 250 °C its H could return within a second, so its rate holds only if that H is carried off.", "Its saddle wasn't followed down to the reactants and the products."]}}, "log10_rate_of_the_fastest_reaction_per_site_per_second": {"r²SCAN+rVV10": [-14.7, -12.2, -10.5], "rev-vdW-DF2": [-17.8, -14.8, -12.7], "optB88-vdW": [-15.3, -12.7, -10.9], "spread": [3.1, 2.6, 2.2]}}}, "precursor_on_a_layer_with_one_molecule_missing": {"Ru(0001)": {"cell": "1.57 nm², with 160 atoms in the slab and its layer, 2×2 k-points and a cutoff of 510 eV", "not_searched": ["No attack on the inhibitor was searched, since none of the usual sorts suits it and this precursor.", "The clean face's reaction Ru(EtCp)₂ → Ru(EtCp)* + EtCp* wasn't searched here."], "whole_molecule": {"held_by": "no bond or hydrogen bond, going by distances", "shortest_distances_Å": {"its H to an inhibitor's H": 2.1}, "height_of_its_Ru_above_the_undisturbed_layer's_highest_heavy_atom_Å": 3.0, "bader_charge_of_the_bound_molecule_e": 0.01, "binding_energy_eV": {"r²SCAN+rVV10": -0.76, "rev-vdW-DF2": -0.66, "optB88-vdW": -0.93, "spread": "0.27 eV (36%)"}, "vibrations": "estimated", "desorption": {"log10_prefactor_per_second_at_250_C": 18.2, "log10_rate_constant_per_second": {"r²SCAN+rVV10": [10.5, 12.0, 13.0], "rev-vdW-DF2": [11.7, 13.0, "at once"], "optB88-vdW": [8.5, 10.3, 11.6], "spread": [3.2, 2.7, null]}}}, "fastest_reaction_by_r²SCAN+rVV10_at_250_C": {"equation": "Ru(EtCp)₂ → C₁₄H₁₇Ru* + H*, by C–H scission", "doubts": ["Some of these results are doubtful; see the notes after them."], "sort": "scission of one of its C–H bonds", "lengths_at_its_top_Å": {"C–H, parting": 1.55}, "barrier_eV": {"r²SCAN+rVV10": 0.94, "rev-vdW-DF2": 1.08, "optB88-vdW": 1.21, "spread": "0.27 eV (29%)"}, "top_eV": {"r²SCAN+rVV10": 0.17, "rev-vdW-DF2": 0.42, "optB88-vdW": 0.28, "spread": "0.25 eV (147%)"}, "reaction_energy_eV": {"r²SCAN+rVV10": -0.44, "rev-vdW-DF2": -0.18, "optB88-vdW": -0.35, "spread": "0.26 eV (59%)"}, "vibrations": "estimated", "log10_prefactor_per_second_at_250_C": 12.7, "notes_on_the_results": {"doubts": ["By r²SCAN+rVV10 at 250 °C its H could return within a second, so its rate holds only if that H is carried off."]}}, "log10_rate_of_the_fastest_reaction_per_site_per_second": {"r²SCAN+rVV10": [-2.3, -2.2, -2.1], "rev-vdW-DF2": [-5.2, -4.5, -4.0], "optB88-vdW": [-3.5, -3.2, -2.9], "spread": [2.9, 2.3, 1.9]}}}, "comparison": {"about": "These are calculated steps on ideal slabs, and no forecast of whether or where a film grows, even where the methods agree. A rule that we built on such steps called 22 of 50 published cases of selective deposition rightly (44%), where always saying “no selectivity” gets 25. What follows comes from the same states as the rates above. The precursor's uptake is how often an empty site gains it for at least a second. Where the bound molecule stays that long, every collision is assumed to count, less any that a calculated saddle before that state turns back. Otherwise it's the collisions times the chance of its likeliest reaction that leaves its central atom there. It has a range where a product can fall back or carry that atom off, or where the whole molecule, if it ignored its neighbours, would fill most sites but leaves within a second, as the further step that uses that state up takes a second or no time. Where r²SCAN+rVV10 has a by-product leave within that second, its calculated exit is the further step, and gives no range. By our own criterion the inhibitor stays where a lone molecule takes the layer's form within 100 s at 100 Pa, and then can't return to the gas within a second. A form that loses an H to a metal, or an acidic one to a bare metallic nitride's N or a metal's adsorbed O (whose hop to the metal is assumed), stays instead unless it's over 0.2 eV uphill in free energy, with that H adsorbed or gone as H₂ at 0.1 Pa, and always where we lack the H's energy. The layer is then taken to be complete, unless heat removes one of its molecules, or takes one over the top of a scission on a metal (other than a β hydrogen's), within a second, which may only thin it, and the precursor then has no rate. Nor has it where a form that wouldn't last crosses such a top, or loses one of two fragments other than H, sooner than it returns to the gas. Otherwise, where no form stays the surface is taken to be clean, though a few molecules may still break there, and where only another form does, whose layer wasn't calculated, the precursor has no rate. A layer is full by our own cut-off on what a further molecule gains, and a missing molecule's site is as it was before the inhibitor came. Further bonds, cross-links and reactions of a molecule's leftover ligands are left out, and only a few sorts of loss were searched. A form that has given off a by-product is assumed not to return, though on a hydroxylated oxide it might, by taking a neighbouring OH's proton.", "the_inhibitor's_fate": {"Ru(0001)": {"note": "These leave out its decomposition, which has no calculated rate.", "r²SCAN+rVV10": ["stays unless it decomposes", "stays unless it decomposes", "stays unless it decomposes"], "rev-vdW-DF2": ["stays unless it decomposes", "stays unless it decomposes", "stays unless it decomposes"], "optB88-vdW": ["stays unless it decomposes", "stays unless it decomposes", "stays unless it decomposes"]}, "HfO₂": {"r²SCAN+rVV10": ["reacts too slowly to stay", "reacts too slowly to stay", "reacts too slowly to stay"], "rev-vdW-DF2": ["reacts too slowly to stay", "reacts too slowly to stay", "reacts too slowly to stay"], "optB88-vdW": ["reacts too slowly to stay", "reacts too slowly to stay", "reacts too slowly to stay"], "HSE06-D3(BJ)": ["reacts too slowly to stay", "reacts too slowly to stay", "reacts too slowly to stay"], "ωB97M-V": ["reacts too slowly to stay", "reacts too slowly to stay", "reacts too slowly to stay"]}}, "log10_of_the_precursor's_uptake_on_Ru(0001)_over_that_on_HfO₂": {"without the inhibitor": {"r²SCAN+rVV10": ["0.0 to 15.3", 13.0, 11.7], "rev-vdW-DF2": [16.9, 14.3, 12.9], "optB88-vdW": ["0.0 to 13.0", "0.0 to 10.7", 9.6], "spread": [16.9, 14.3, 3.3]}}, "at_250_C": {"the inhibitor": "By r²SCAN+rVV10, on Ru(0001) the inhibitor stays unless it decomposes, and on HfO₂ it reacts too slowly to stay. On Ru(0001) one more molecule would still lower the free energy, by about 0.1 eV, so a real layer may be denser, and may block better. On Ru(0001) no rate is given for the layer's loss by heat. The film's own surface is like Ru(0001), so in this model further doses of the inhibitor would fare on the film as they do there.", "without the inhibitor": "By r²SCAN+rVV10, on Ru(0001) the precursor binds by 3.2 eV and stays, and is assumed to be taken up at every collision, which is an upper limit, as any barrier on its way in is left out. On Ru(0001) its bound state already has a bond far longer than in the gas, and so is partly reacted. On HfO₂ the precursor is taken up by reacting (O–H* + Ru(EtCp)₂ → O–Ru(EtCp)* + EtCpH), at about 10^-9 s⁻¹. Its calculated uptake is at least tenfold faster on Ru(0001) by r²SCAN+rVV10 and rev-vdW-DF2, but left undecided between the two by optB88-vdW."}}, "run_times": {"about": "Measured hours of all the calculations that this pair draws on, most of which other records share. A card is a GPU.", "programs": ["dft", "dft", "PET-MAD-S 1.6.0", "simple-dftd3 1.7"], "r²SCAN+rVV10": {"core_hours": 1945.02, "card_hours": 1.86}, "rev-vdW-DF2": {"core_hours": 155.1}, "optB88-vdW": {"core_hours": 155.35}, "HSE06-D3(BJ)": {"core_hours": 4.66, "card_hours": 0.1}, "ωB97M-V": {"core_hours": 13.13, "card_hours": 0.27}, "searches, and other runs": {"core_hours": 489.73, "card_hours": 0.21}}}